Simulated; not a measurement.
{"formula": "YOF", "space_group": "Fddd", "property": "Seebeck coefficient against doping and temperature", "of": {"carriers": "electrons"}, "method": {"name": "Boltzmann equation at a constant relaxation time, on HSE06's bands with spin–orbit coupling, as our own script fitted them to its levels and r²SCAN's", "program": "The DFT code and BoltzTraP2 26.3.1", "known_error": "In our only tests with gaps over 1 eV in r²SCAN, on three oxides and TiCoSb, whose gaps reach 2.2 eV, it fell short of all 14 measured coefficients, typically by a third."}, "notes": ["BoltzTraP2 interpolated the bands from 211 k-points that symmetry leaves distinct, and misses further points near the edges by about 2 meV.", "Each mass is that of one parabolic band with as many electrons and the same conductivity or Seebeck coefficient.", "The values without an axis are for grains of all orientations side by side.", "While one sign of carrier conducts, the coefficient depends on how the relaxation time changes with energy, and not on its length. The second set of values has scattering in proportion to the density of states, which in doped crystals missed measurements by more, nearly always falling short, and sometimes had the wrong sign.", "The highest power factor is sought among the dopings of 10¹⁷ to 10²¹ per cm³ that give the coefficient the carriers' own sign, and leave the Fermi level within 0.5 eV of the gap.", "Doping only moves the Fermi level in the static crystal's bands, which is crude at 10²¹ per cm³. Phonon drag and polarons are left out, and whether the crystal can be so doped or so heated isn't calculated.", "The remaining notes are on the crystal's structure and ground state.", "The gap in r²SCAN is typically 20 to 30% too narrow, by our tests."], "caution": "Some of these results are doubtful; see the notes after them.", "structure": {"origin_choice": 2, "cell": {"a": 7.367, "b": 8.742, "c": 10.716}, "sites": [["Y", "16f", 0.125, 0.4248, 0.125], ["O", "16g", 0.125, 0.125, 0.4919], ["F", "16c", 0, 0, 0]], "relaxed_in": "r²SCAN", "starting_structure": "a calculated one from the Open Quantum Materials Database"}, "values": {"net_doping_per_cm3": [1e+18, 1e+19, 1e+20, 1e+21], "seebeck_coefficient_microvolt_per_K": {"300 K": [-415, -224, -75, null], "600 K": [-506, -311, -134, null], "900 K": [-561, -364, -178, null]}, "seebeck_coefficient_with_scattering_by_density_of_states_microvolt_per_K": {"300 K": [-366, -179, -49, null], "600 K": [-456, -262, -95, null], "900 K": [-508, -312, -131, null]}, "seebeck_coefficient_by_axis_microvolt_per_K": {"a": {"300 K": [-416, -224, -77, null], "600 K": [-509, -313, -137, null], "900 K": [-565, -368, -183, null]}, "b": {"300 K": [-416, -224, -75, null], "600 K": [-506, -310, -133, null], "900 K": [-560, -363, -177, null]}, "c": {"300 K": [-414, -223, -74, null], "600 K": [-504, -308, -131, null], "900 K": [-557, -360, -174, null]}}, "conductivity_over_relaxation_time_1e18_per_ohm_m_s": {"300 K": [0.051, 0.5, 4.8, null], "600 K": [0.049, 0.49, 4.7, null], "900 K": [0.047, 0.47, 4.5, null]}, "conductivity_over_relaxation_time_by_axis_1e18_per_ohm_m_s": {"a": {"300 K": [0.053, 0.53, 5.1, null], "600 K": [0.052, 0.52, 5.1, null], "900 K": [0.051, 0.51, 5.0, null]}, "b": {"300 K": [0.048, 0.48, 4.6, null], "600 K": [0.047, 0.47, 4.5, null], "900 K": [0.045, 0.45, 4.3, null]}, "c": {"300 K": [0.05, 0.49, 4.6, null], "600 K": [0.047, 0.47, 4.5, null], "900 K": [0.045, 0.45, 4.3, null]}}, "fermi_level_above_the_conduction_band_bottom_eV": {"300 K": [-0.06, 0.01, 0.13, null], "600 K": [-0.17, -0.05, 0.12, null], "900 K": [-0.31, -0.13, 0.09, null]}, "conductivity_mass_in_electron_masses": {"300 K": [0.56, 0.56, 0.59, null], "600 K": [0.58, 0.58, 0.6, null], "900 K": [0.6, 0.6, 0.62, null]}, "seebeck_mass_in_electron_masses": {"300 K": [0.54, 0.54, 0.56, null], "600 K": [0.55, 0.55, 0.56, null], "900 K": [0.56, 0.56, 0.57, null]}, "highest_power_factor_over_relaxation_time_1e10_W_per_m_K2_s": {"300 K": 3.0, "600 K": 8.4, "900 K": 15}, "doping_at_that_power_factor_per_cm3": {"300 K": 4e+19, "600 K": 1e+20, "900 K": 2e+20}, "seebeck_coefficient_at_that_power_factor_microvolt_per_K": {"300 K": -129, "600 K": -134, "900 K": -136}, "gap_of_these_bands_eV": 6.65}, "ground_state": {"method": "r²SCAN", "program": "dft", "energy_above_hull_meV_per_atom": 64, "magnetic_order": "none"}, "notes_on_the_results": {"notes": ["The bands are r²SCAN's, corrected by a fit to HSE06's own levels at 41 k-points. Near the edges the fit misses a point that is left out of it by about 2 meV, on average.", "The bands have a gap of 6.65 eV, against a gap of 5.58 eV in r²SCAN with spin–orbit coupling.", "Within 0.3 eV of their bottom, the conduction bands have minima at Γ (one valley).", "A null Seebeck coefficient at one doping is where the Fermi level would lie over 0.5 eV beyond the gap, which wasn't calculated.", "The remaining notes are on the crystal's structure and ground state.", "The crystal lies 64 meV per atom above another structure of this formula, a measured one (COD 2106385) in space group R-3m."]}, "run_times": {"this_property": ["r²SCAN+SOC single point with band energies, 5 runs (12 atoms, 4×4×4 k-mesh): from 8 s (bands at 8 k-points) to 21 s (bands at 92 k-points) on 16 vCPUs (AMD EPYC), summing to 70 s.", "Gaussian-process model of a hybrid's correction to the bands, 3 runs: 2 s each on 4 vCPUs (AMD EPYC), summing to 6 s.", "HSE06+SOC single point with band energies, 2 runs (12 atoms, 3×3×3 k-mesh, light settings): 62 s (bands at 15 k-points) and 63 s (bands at 18 k-points) on 16 vCPUs (AMD EPYC).", "BoltzTraP2, band interpolation and Boltzmann transport (12 atoms, 10 bands, 211 irreducible k-points): 8 s on 4 vCPUs (AMD EPYC).", "BoltzTraP2, band interpolation and search for valleys (12 atoms, 10 bands, 211 irreducible k-points): 4 s on 4 vCPUs (AMD EPYC).", "Together these used 53 vCPU-minutes."]}}